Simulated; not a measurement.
{"formula": "Au", "space_group": "P6_3/mmc", "property": "relaxed structure and formation energy", "method": {"name": "r²SCAN", "program": "dft", "known_error": "On elements in our tests, it missed measured volumes by 1.5% on average. Its competing phases and elements may have used any of our builds. Put on one zero, their energies agreed within 0.13 meV per atom in nine of ten, but about one magnetic run in fifty ended in another state."}, "notes": ["The values with spin–orbit coupling rest on a further run, with no atom moved. All the others leave it out.", "The hull is built from a list of measured and predicted phases of these elements, in the same method. Most of those were relaxed by a learned potential and then loosely by DFT, which in a few left the potential's cell as it was.", "In our tests the cohesive energies of 22 transition metals missed by 0.4 eV per atom on average, and a compound carries its elements' errors in proportion.", "The states at the Fermi level are averaged over about 0.1 eV.", "The formation energy is relative to fcc Au."], "structure": {"cell": {"a": 2.888, "c": 4.866}, "sites": [["Au", "2c", "1/3", "2/3", 0.25]], "relaxed_in": "r²SCAN", "before_relaxation": {"source": "a calculated one from the Open Quantum Materials Database", "space_group": "Cmcm", "cell": {"a": 2.803, "b": 5.322, "c": 4.762}, "sites": [["Au", "4c", 0, 0.1575, 0.25]]}}, "values": {"formation_energy_eV_per_atom": 0.006, "energy_above_hull_meV_per_atom": 7, "cohesive_energy_eV_per_atom": 3.42, "band_gap_eV": 0.0, "states_at_fermi_level_per_eV_per_atom": 0.28, "unenhanced_sommerfeld_coefficient_mJ_per_K2_per_mol_of_atoms": 0.66, "density_g_per_cm3": 18.61, "volume_Å3_per_atom": 17.58, "magnetic_order": "none", "formation_energy_with_spin_orbit_eV_per_atom": 0.008, "band_gap_with_spin_orbit_eV": 0.0, "states_at_fermi_level_with_spin_orbit_per_eV_per_atom": 0.31, "dimensions_of_bonding": 3, "is_polar": false, "nearest_neighbours_Å": {"Au–Au": 2.89}, "neighbours": {"Au": "12 Au (6 at 2.89 and 6 at 2.95 Å) [anticuboctahedron]"}}, "measured": ["Measured on Au (Fm-3m): Sommerfeld coefficient 0.729 mJ/(K²·mol of atoms) (critically evaluated literature value).", "Measured on Au (Fm-3m): Sommerfeld coefficient 0.745 mJ/(K²·mol of atoms).", "Measured on Au (Fm-3m): Sommerfeld coefficient 0.69 mJ/(K² mol of atoms) (from the low-temperature heat capacity).", "Measured on Au (Fm-3m): band gap 0 eV (a metal, no gap).", "Measured on Au (Fm-3m): cohesive energy 368.2 kJ/mol, or 3.816 eV per atom (heat of sublimation).", "Measured on Au (Fm-3m): cohesive energy 368.2 kJ/mol.", "Measured on Au (Fm-3m): cohesive energy 3.81 eV per atom (0 K).", "Measured on Au (Fm-3m): density 19.3 g/cm³ (pure).", "Measured on Au (Fm-3m): density 19.32 g/cm³ (cast).", "Measured on Au (fc cubic, Fm-3m): density 19.3 g/cm³ (293 K).", "Measured: volume 17.77 Å³/atom (diffraction)."], "notes_on_the_results": {"notes": ["DFT reaches this structure both by itself and after a learned potential has taken the relaxation's first steps. No distortion of lower symmetry was looked for, except any that an order of spins or orbitals brings, so the crystal may be unstable against one.", "The crystal's relaxation began in space group Cmcm with 2 atoms in the primitive cell, and ended within 0.03 Å of the higher symmetry of space group P6_3/mmc.", "The crystal lies 7 meV per atom above another structure of this formula, one from the Materials Project in space group Fm-3m. That structure has a formation energy of −0.001 eV per atom and 17.6 Å³ per atom, and is listed with 2 atoms in its primitive cell. On its own mesh of k-points, that structure's gap is zero in r²SCAN.", "No lower state came from starting with parallel spins."]}, "run_times": {"relaxation_and_ground_state": ["The learned potential PET-MAD, first guess at the structure, which DFT may not use (2 atoms): 11 s on 4 vCPUs (Intel Xeon).", "r²SCAN single point, 4 runs (2 atoms): from 4 s (256 k-points, spin-polarised) to 8 s (1,440 k-points, spin-polarised, light settings) on 4 vCPUs (AMD EPYC), summing to 23 s.", "r²SCAN relaxation, 4 runs (2 atoms): from 8 s (1,024 k-points, 3 steps) to 21 s (2,744 k-points, 8 steps) on 4 vCPUs (AMD EPYC), summing to 58 s.", "r²SCAN relaxation (2 atoms, 6,000 k-points, 8 steps): 13 s on 16 vCPUs (AMD EPYC).", "r²SCAN single point with band energies (2 atoms, 1,200 k-points, bands at 915 k-points): 10 s on 4 vCPUs (AMD EPYC).", "r²SCAN single point with density of states (2 atoms, 4,000 k-points): 14 s on 4 vCPUs (AMD EPYC).", "r²SCAN+SOC single point with density of states (2 atoms, 4,000 k-points): 9 s on 16 vCPUs (AMD EPYC).", "Together these used 14 vCPU-minutes."]}}